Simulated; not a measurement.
{"formula": "Ce4ZrO10", "space_group": "R-3m", "property": "Bader charges", "method": {"name": "r²SCAN, with Bader's analysis of the density", "program": "our DFT code", "known_error": "In our tests on over 100 crystals, our DFT code's and VASP's mean charges of an element differed by 0.01 e in the median, and by about 0.3 e at most, in perchlorates, where our DFT code's match a calculation with all the electrons."}, "notes": ["Sites are numbered by element in the order of the structure's list, and are given only where an element's atoms differ by 0.05 e or more.", "A Bader charge is not an oxidation state: in a salt it's usually smaller, and in an alloy it also counts how the atoms share the space.", "Our own script averages the atoms' charges, and gives any maximum of the density on a bond between two like atoms of a non-metal or metalloid to those atoms.", "The remaining notes are on the crystal's structure and ground state.", "The gap in r²SCAN is typically 20 to 30% too narrow, by our tests."], "structure": {"cell": {"a": 3.806, "c": 46.314}, "sites": [["Ce", "6c", 0, 0, 0.201], ["Ce", "6c", 0, 0, 0.397], ["Zr", "3a", 0, 0, 0], ["O", "6c", 0, 0, 0.0461], ["O", "6c", 0, 0, 0.1496], ["O", "6c", 0, 0, 0.2525], ["O", "6c", 0, 0, 0.347], ["O", "6c", 0, 0, 0.4485]], "relaxed_in": "r²SCAN", "starting_structure": "a calculated one from the Materials Project"}, "values": {"mean_charges_e": {"Ce": 2.4, "Zr": 2.71, "O": -1.23}, "charges_of_unlike_sites_e": {"O1": -1.25, "O2": -1.2, "O3": -1.21, "O4": -1.3, "O5": -1.2}, "mean_basin_volumes_Å3": {"Ce": 14.8, "Zr": 10.2, "O": 12.4}}, "ground_state": {"method": "r²SCAN", "program": "our DFT code", "energy_above_hull_meV_per_atom": 29, "magnetic_order": "none"}, "run_times": {"this_property": ["Our DFT code, r²SCAN single point with Bader charges (15 atoms, 200 k-points): 44 s on 4 vCPUs (Intel Xeon)."]}}